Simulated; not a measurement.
{"formula": "Mg8PtSi2", "space_group": "C2/m", "property": "electric field gradients and quadrupole couplings", "method": {"name": "r²SCAN", "program": "dft", "known_error": "These runs use's own PAW data, which differ from the ground state's."}, "notes": ["The gradients are for atoms at rest. Vzz is the tensor's principal value of largest size. A coupling is the size of eQVzz/h, for the isotope's tabulated quadrupole moment Q (Stone, IAEA, INDC(NDS)-0833, 2021). A site's number counts its element's sites in the structure's order.", "Spin–orbit coupling is left out, which can move the gradients at and beside Pt. In our tests it moved some heavy elements' by next to nothing, and Bi's in Bi₂Se₃ by over half.", "We haven't compared a gradient at Pt with measurement, so the known error doesn't cover it."], "caution": "Some of these results are doubtful; see the notes after them.", "structure": {"cell": {"a": 15.771, "b": 4.428, "c": 6.605, "beta": 113.05}, "sites": [["Mg", "4i", 0.0922, 0, 0.4391], ["Mg", "4i", 0.1628, 0, 0.9425], ["Mg", "4i", 0.3109, 0, 0.718], ["Mg", "4i", 0.4726, 0, 0.1986], ["Pt", "2a", 0, 0, 0], ["Si", "4i", 0.321, 0, 0.3172]], "relaxed_in": "r²SCAN", "starting_structure": "a calculated one from the Alexandria database"}, "values": {"sites": {"Mg1": {"Vzz_1e21_V_per_m2": 2.08, "asymmetry": 0.91, "isotope": "25Mg", "quadrupole_coupling_size_MHz": 10.0, "highest_NQR_line_MHz": 2.69}, "Mg2": {"Vzz_1e21_V_per_m2": -1.23, "asymmetry": 0.43, "isotope": "25Mg", "quadrupole_coupling_size_MHz": 5.9, "highest_NQR_line_MHz": 1.71}, "Mg3": {"Vzz_1e21_V_per_m2": -0.72, "asymmetry": 0.22, "isotope": "25Mg", "quadrupole_coupling_size_MHz": 3.49, "highest_NQR_line_MHz": 1.04}, "Mg4": {"Vzz_1e21_V_per_m2": 2.03, "asymmetry": 0.66, "isotope": "25Mg", "quadrupole_coupling_size_MHz": 9.77, "highest_NQR_line_MHz": 2.74}, "Pt": {"Vzz_1e21_V_per_m2": 11.5, "asymmetry": 1.0}, "Si": {"Vzz_1e21_V_per_m2": -0.81, "asymmetry": 0.07}}}, "ground_state": {"method": "r²SCAN", "program": "dft", "energy_above_hull_meV_per_atom": 89, "magnetic_order": "none"}, "notes_on_the_results": {"notes": ["By Löwdin's projections in the DFT code, Pt's d orbitals hold 9.48 electrons, and dxy + dx²−y² − (dxz + dyz)/2 − dz² is −0.01, with z along the axis of Vzz. These counts move charge from anions to cations, so they compare only between sites with like neighbours, and to about 0.03 electron. A positive imbalance makes Vzz more positive, but uneven p orbitals, which aren't counted, often outweigh it.", "The gradient at Pt is what is left of large parts that cancel.", "At Mg1, Mg2, Mg3, Mg4 and Si, a coarser mesh of k-points may change the gradient by up to a quarter, or by 0.04 × 10²¹ V/m² where it is small.", "Where the asymmetry is near 1, Vzz's sign and axis say little."]}, "run_times": {"this_property": ["r²SCAN single point with electric field gradients (11 atoms, 960 k-points): 2.6 min on 4 vCPUs (Intel Xeon).", "r²SCAN single point with electric field gradients on a coarser k-mesh as a check (11 atoms, 450 k-points): 54 s on 4 vCPUs (Intel Xeon).", "r²SCAN single point (11 atoms, 450 k-points): 12 s on 16 vCPUs (AMD EPYC).", "Together these used 17 vCPU-minutes."]}}